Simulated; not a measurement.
{"formula": "Li2AmSiO4", "space_group": "I-42m", "property": "band gap", "method": {"name": "HSE06, without phonons or spin–orbit coupling", "program": "our DFT code", "known_error": "We have no test on such magnets, and in our tests on four magnetic dioxides of actinides HSE06 missed the measured gap by 0.3 eV on average."}, "notes": ["The least direct gap is taken within one spin.", "With americium this gap may depend on the code: in our one test, of its diiodide, VASP's was 0.4 eV narrower than our DFT code's.", "Spin–orbit coupling, which is left out, splits a partly filled f shell, and may change this gap markedly.", "Coordinates of k are in the reciprocal axes of the conventional cell.", "The remaining notes are on the crystal's structure and ground state.", "Nearly all the compounds of Am from which the hull is built are copies of like elements' compounds, so a missing competing phase is likelier than usual.", "A partly filled 5f shell has several states in r²SCAN, and a calculation can end in one that is up to 0.1 eV per atom above the lowest, with another gap and another ranking of the magnetic orders. In our tests against measurement, r²SCAN bound trivalent americium too weakly, by about 0.8 eV for each Am atom, and tetravalent by 0.4. So it can make americium divalent where it really isn't.", "The ground state's moments on americium are the spins alone, without the orbital moments that spin–orbit coupling brings. In trivalent americium, the usual kind, the orbital moment cancels the spin, so americium may really have no moment.", "r²SCAN puts the filled 5f levels of americium too high and the empty ones too low, so the real gap may be much wider than r²SCAN's, as it was by 1.5 to 2 eV in our tests of three dioxides.", "r²SCAN can choose the wrong magnetic order, or give one to a crystal that really has none."], "values": {"band_gap_eV": 2.14, "gap_type": "indirect", "valence_top_at": "zone-boundary point k = (0.5, 0, 0.5)", "conduction_bottom_at": "Γ", "least_direct_gap_eV": 2.25, "least_direct_gap_at": "Γ", "band_gap_with_spin_orbit_eV": null}, "structure": {"cell": {"a": 5.143, "c": 6.783}, "sites": [["Li", "4d", 0, 0.5, 0.25], ["Am", "2a", 0, 0, 0], ["Si", "2b", 0, 0, 0.5], ["O", "8i", 0.1829, 0.1829, 0.3577]], "relaxed_in": "r²SCAN", "starting_structure": "a guess, made by putting other elements into another crystal's structure, with its cell estimated from like compounds, by learned potentials and a fit to DFT's volumes"}, "ground_state": {"method": "r²SCAN", "program": "our DFT code", "energy_above_hull_meV_per_atom": 10, "band_gap_eV": 0.95, "band_gap_with_spin_orbit_eV": 0.43, "magnetic_order": "ferromagnetic"}, "notes_on_the_results": {"notes": ["Both edges belong to the majority spin.", "HSE06 with spin–orbit coupling isn't set up here for magnets. The change that the coupling makes in r²SCAN would leave a gap of 1.61 eV, but what it does to this partly filled shell there needn't hold in HSE06."]}, "run_times": {"this_property": ["Our DFT code, HSE06 single point with band energies (8 atoms, 75 k-points, bands at 5 k-points, spin-polarised): 59 s on 16 vCPUs (Intel Xeon).", "Our DFT code, PBEsol+U single point (8 atoms, 3×3×3 k-mesh, spin-polarised): 6 s on 4 vCPUs (Intel Xeon).", "Our DFT code, HSE06 single point (8 atoms, 75 k-points, spin-polarised): 24 s on 16 vCPUs (Intel Xeon).", "Together these used 23 vCPU-minutes."]}}